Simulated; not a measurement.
{"formula": "Ca2AsN3", "space_group": "Cmce", "property": "spin–orbit splittings at the band edges", "method": {"name": "r²SCAN with spin–orbit coupling", "program": "dft", "known_error": "In our tests on 11 semiconductors with no atom heavier than tellurium, r²SCAN's split-off energies were typically 5% under the measured ones (in Carrier and Wei, arXiv:cond-mat/0403409), while its gaps are usually too narrow, and its spin splittings have had only one test against measurement (Sakano et al., arXiv:1205.3005)."}, "notes": ["The bands, and so the gap, were made self-consistent with spin–orbit coupling, with no atom moved.", "The crystal has an inversion, which with time reversal keeps every level twofold, so no band's spins are split.", "Coordinates of k are in the reciprocal axes of the conventional cell.", "The remaining notes are on the crystal's structure and ground state.", "The gap in r²SCAN is typically 20 to 30% too narrow, by our tests."], "values": {"r²SCAN_gap_without_the_coupling_eV": 3.19, "r²SCAN_gap_with_the_coupling_eV": 3.19, "valence_top_at": "near k = (0, 0.67, 0)", "conduction_bottom_at": "zone-boundary point k = (0, 1, 0)", "valence_spin_splitting_meV": 0, "valence_spin_splitting_coefficient_α_eV_Å": 0, "conduction_spin_splitting_meV": 0, "conduction_spin_splitting_coefficient_α_eV_Å": 0}, "structure": {"cell": {"a": 5.425, "b": 10.649, "c": 11.412}, "sites": [["Ca", "8f", 0, 0.0419, 0.1443], ["Ca", "8f", 0, 0.1355, 0.5738], ["As", "8f", 0, 0.2464, 0.3387], ["N", "8e", 0.25, 0.3092, 0.25], ["N", "8f", 0, 0.0815, 0.3582], ["N", "8f", 0, 0.1558, 0.9646]], "relaxed_in": "r²SCAN", "starting_structure": "a guess, made by putting other elements into another crystal's structure, and relaxing or resizing it with learned potentials"}, "ground_state": {"method": "r²SCAN", "program": "dft", "energy_above_hull_meV_per_atom": 0, "magnetic_order": "none"}, "notes_on_the_results": {"notes": ["Without the coupling, neither edge is a threefold level that lies clear of the other bands, so no split-off energy is given."]}, "run_times": {"this_property": ["r²SCAN+SOC single point with band energies (24 atoms, 30 k-points, with a search for the band edges over many further k-points): 42 s on 16 vCPUs (AMD EPYC)."]}}